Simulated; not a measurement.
{"material": "amorphous SiO₂/largely crystalline HfO₂ with an oxide layer of 50% B and 50% Dy", "family": "dipole layers between amorphous silica and largely crystalline hafnia", "design": {"dopant": "B", "codopant": "Dy", "share": 50}, "added_cations_1e14_per_cm2": {"B": 3.63, "Dy": 3.63}, "method": "Learned potentials made this structure. NEP89 quenched the two films, and PET-MAD relaxed them, and then, with every mass set to 25 u, melted the middle of the stack at 5000 K, held it at 3200 K for 4.5 ps, cooled it to 1400 K in 9 ps and then to 100 K, and relaxed it. r²SCAN in our DFT code at 500 eV (PAW, Γ point, dipole correction) then relaxed it for up to 12 steps, towards 0.12 eV/Å. Atoms tagged 0 stayed where the potentials put them, and those tagged 2 moved as one body. The undoped stacks' and crystalline oxides' values were calculated beforehand in our DFT code, with the same PAW files. A threshold shift is the vacuum step of a blank, which is the same stack with a layer of HfO₂, less this stack's. The learned potential is poor for open 4f shells, so it melted Y in place of Dy, and only the DFT relaxation tells the two apart. There Dy is trivalent, with its 4f electrons held in the core, so their levels are left out of the gap.", "check_against_measurements": "This method missed its check: for six elements, differences between mean shifts were 0.32 V off, where 0.25 was allowed and predicting no change gives 0.44. That supports a large change's direction, and not its size. The other quantities are unchecked. No measured shift was compared for B. Measured with Dy alone, in other stacks: about −0.25 V from a 1 nm cap, of which an unknown share reached the interface (Van Elshocht et al., Journal of Vacuum Science and Technology B 27, 209, 2009).", "limits": "There is no silicon channel, gate metal or fixed charge, and the layer was put at the interface by hand. The potentials have no explicit long-range electrostatics. PET-MAD's energies favour large dipoles more than r²SCAN's do, so it probably exaggerates differences between layers. The slab's free faces can set its gap. The melt's height is fixed by an assumed volume for each oxide, which the added thickness mostly repeats.", "note": "This is one small glass. Its step scatters from glass to glass by 0.6 to 1.2 V, depending on the layer, so only the mean of many is a prediction. A state's shares are as our DFT code divides it among the atoms, and another division would give other shares.", "caution": "Some of these results are doubtful; see the notes after them.", "zero_of_the_shifts": "The blank only adds HfO₂ to HfO₂, which should shift nothing, yet its vacuum step lies 0.26 ± 0.05 V from that of the stack with no layer, for an unknown cause. So the zero of these shifts is unsure by about that much, and those from the blank were mostly more negative than the measured ones.", "threshold_shift_of_all_cells_V": {"mean": -0.361, "standard_error": 0.077, "cells": 128, "mean_from_the_stack_with_no_layer": -0.097}, "r2SCAN": {"vacuum_step_hafnia_less_silica_eV": -2.185, "slab_gap_eV": 3.938, "highest_filled_state_shares": {"O": 0.95, "Si": 0.04, "Hf": 0.0, "B": 0.01, "Dy": 0.0}, "lowest_empty_state_shares": {"O": 0.39, "Si": 0.0, "Hf": 0.61, "B": 0.0, "Dy": 0.0}, "threshold_shift_V": 0.327, "largest_force_left_eV_per_angstrom": 0.094, "dopants": {"B": {"effective_coordination_number": 3.13, "oxygen_bond_angstrom": 1.398, "share_of_its_oxygens_on_Si": 0.42, "share_of_its_oxygens_on_Hf": 0.33}, "Dy": {"effective_coordination_number": 5.05, "oxygen_bond_angstrom": 2.256, "share_of_its_oxygens_on_Si": 0.29, "share_of_its_oxygens_on_Hf": 0.53}}, "Si_O_Si_bridges": 45, "oxygens_on_one_Si": 7, "O_O_bonds": 0}, "structure_from_the_learned_potentials": {"cell_angstrom": [10.5, 10.5, 29.0], "elements": "O O Si O Si O O O O O Si Si O O O O O O O Si O O Si O O O O O Si O O O O Si O Si O Si O O Si O O O Si O O O Si O Si Si Si Si Si O O O O O O O O O Si Si Si Si O Si O Si Hf O O O Hf Hf O O O O O O Hf Hf O O O O O O O O O O O O O O O Hf Hf O O Hf Hf O O Hf Hf O O O Hf O O Hf Hf Hf O Hf O O O O O Hf O O Hf Hf O Hf O O O O Hf Hf O O Hf Hf O O O B Dy Dy O O O Dy O Dy B O O O O B O B", "tags": "00010011011110000011101100110101000001010110010010111111110011111000000011221221212122212111122122222211211112222122112211212112221121111212111211111111111111111111", "positions_angstrom": [[3.497, 2.172, 6.283], [4.709, 10.22, 8.61], [0.591, 2.062, 8.645], [7.549, 2.646, 9.259], [2.102, 1.363, 6.293], [1.678, 7.81, 5.185], [0.732, 2.005, 10.229], [1.8, 5.896, 12.94], [9.574, 1.588, 8.301], [8.819, 0.686, 10.513], [7.022, 4.062, 9.8], [9.496, 5.223, 11.531], [5.917, 3.72, 10.981], [1.025, 2.388, 5.628], [9.637, 4.157, 6.376], [4.038, 8.484, 5.837], [7.383, 0.137, 8.252], [5.687, 0.768, 6.443], [3.563, 7.854, 13.004], [3.348, 6.376, 12.413], [10.182, 6.206, 10.397], [10.448, 8.305, 8.918], [4.51, 1.016, 9.564], [8.124, 4.85, 10.691], [1.365, 6.654, 7.566], [8.922, 6.267, 7.996], [8.019, 7.759, 10.011], [2.469, 8.068, 9.796], [2.509, 8.99, 5.943], [7.011, 9.9, 11.284], [2.26, 10.498, 5.418], [3.216, 0.943, 10.56], [4.19, 7.248, 8.214], [8.236, 1.189, 9.12], [9.948, 6.637, 5.65], [6.011, 10.142, 7.584], [7.526, 5.428, 5.956], [4.005, 7.468, 9.811], [5.747, 3.474, 6.358], [3.226, 10.413, 13.129], [4.978, 2.168, 6.897], [7.094, 7.814, 12.578], [9.435, 5.999, 12.939], [4.911, 2.234, 8.54], [9.001, 5.64, 6.504], [5.392, 8.082, 10.406], [5.216, 6.1, 6.318], [1.629, 1.094, 7.841], [0.302, 2.29, 11.754], [0.963, 3.523, 8.005], [2.756, 9.028, 13.824], [9.359, 7.124, 9.324], [5.827, 2.282, 11.752], [3.146, 1.24, 12.193], [6.885, 8.347, 11.033], [3.757, 6.23, 10.867], [0.965, 0.315, 16.244], [1.708, 1.926, 12.534], [6.573, 4.87, 8.41], [2.074, 9.091, 7.496], [7.168, 1.733, 12.509], [5.698, 1.182, 10.593], [8.43, 9.811, 13.23], [4.424, 2.181, 12.594], [8.109, 0.455, 11.974], [6.244, 4.941, 6.804], [4.938, 7.596, 6.846], [1.471, 7.997, 8.491], [6.199, 8.6, 7.118], [1.042, 6.544, 5.966], [1.518, 5.007, 5.683], [0.704, 3.779, 6.402], [10.042, 8.964, 19.697], [2.908, 2.59, 17.855], [6.384, 6.467, 22.0], [9.884, 3.944, 21.81], [6.273, 3.651, 19.715], [8.134, 5.352, 22.292], [8.13, 9.231, 23.746], [8.164, 9.741, 20.013], [6.384, 3.942, 21.808], [8.171, 5.184, 20.116], [2.883, 6.466, 22.001], [1.387, 8.507, 16.967], [4.633, 5.352, 22.292], [1.132, 0.104, 22.278], [8.137, 6.792, 23.812], [8.106, 2.711, 19.459], [9.883, 1.223, 21.992], [3.229, 8.898, 15.403], [9.52, 7.441, 18.418], [8.15, 4.322, 16.777], [4.556, 2.521, 19.958], [4.631, 9.232, 23.75], [4.634, 6.791, 23.815], [1.225, 2.51, 19.876], [6.381, 9.195, 21.796], [4.632, 3.978, 23.761], [9.884, 6.469, 21.99], [4.631, 1.536, 23.806], [9.884, 9.198, 21.794], [6.384, 7.941, 23.382], [4.697, 6.329, 18.25], [4.671, 10.38, 20.143], [2.883, 9.192, 21.796], [8.136, 5.836, 18.194], [9.999, 3.621, 19.709], [10.085, 2.34, 17.951], [6.075, 10.23, 18.0], [1.132, 5.352, 22.291], [9.884, 7.94, 23.377], [1.134, 3.978, 23.763], [1.133, 1.535, 23.809], [4.458, 5.666, 16.443], [2.883, 7.941, 23.383], [2.882, 1.219, 21.99], [1.334, 7.814, 19.662], [4.622, 1.18, 18.463], [9.883, 2.685, 23.39], [6.383, 2.684, 23.388], [6.109, 2.429, 17.875], [1.176, 1.13, 18.296], [8.132, 3.978, 23.764], [9.734, 1.333, 12.58], [2.882, 3.942, 21.807], [6.818, 7.588, 18.195], [4.619, 7.813, 19.847], [4.632, 0.103, 22.276], [1.128, 6.791, 23.812], [6.383, 1.219, 21.994], [8.117, 2.461, 17.3], [2.839, 3.829, 19.727], [8.133, 1.536, 23.81], [2.977, 9.004, 19.63], [1.105, 10.364, 20.09], [4.574, 5.067, 20.143], [1.109, 5.061, 20.198], [1.132, 9.23, 23.748], [0.931, 6.408, 18.186], [8.133, 0.106, 22.277], [10.06, 4.978, 18.247], [3.855, 5.046, 13.24], [6.269, 9.031, 19.616], [2.883, 2.685, 23.386], [10.319, 3.825, 11.797], [2.943, 0.01, 18.241], [10.208, 9.994, 17.976], [2.511, 4.775, 13.546], [2.838, 4.394, 16.294], [10.121, 0.285, 14.503], [9.874, 8.958, 15.792], [1.158, 5.974, 16.207], [8.388, 0.936, 16.001], [7.823, 9.376, 16.692], [3.506, 8.03, 17.652], [0.206, 6.907, 14.389], [2.743, 8.515, 16.617], [1.148, 8.852, 13.754], [2.76, 5.373, 18.358], [2.019, 3.895, 14.37], [7.31, 8.498, 14.857], [7.556, 8.668, 13.56], [6.27, 5.066, 18.347], [0.374, 9.542, 16.689]]}, "structure_after_r2SCAN": {"cell_angstrom": [10.5, 10.5, 29.0], "elements": "O O Si O Si O O O O O Si Si O O O O O O O Si O O Si O O O O O Si O O O O Si O Si O Si O O Si O O O Si O O O Si O Si Si Si Si Si O O O O O O O O O Si Si Si Si O Si O Si Hf O O O Hf Hf O O O O O O Hf Hf O O O O O O O O O O O O O O O Hf Hf O O Hf Hf O O Hf Hf O O O Hf O O Hf Hf Hf O Hf O O O O O Hf O O Hf Hf O Hf O O O O Hf Hf O O Hf Hf O O O B Dy Dy O O O Dy O Dy B O O O O B O B", "tags": "00010011011110000011101100110101000001010110010010111111110011111000000011221221212122212111122122222211211112222122112211212112221121111212111211111111111111111111", "positions_angstrom": [[3.497, 2.172, 6.283], [4.709, 10.22, 8.61], [0.591, 2.062, 8.645], [7.542, 2.635, 9.274], [2.102, 1.363, 6.293], [1.678, 7.81, 5.185], [0.734, 1.975, 10.227], [1.886, 5.805, 12.692], [9.574, 1.588, 8.301], [8.765, 0.621, 10.505], [7.016, 4.055, 9.799], [9.518, 5.195, 11.5], [5.906, 3.71, 10.978], [1.025, 2.388, 5.628], [9.637, 4.157, 6.376], [4.038, 8.484, 5.837], [7.383, 0.137, 8.252], [5.687, 0.768, 6.443], [3.756, 7.722, 12.781], [3.467, 6.236, 12.264], [10.16, 6.206, 10.374], [10.448, 8.305, 8.918], [4.496, 1.019, 9.539], [8.129, 4.815, 10.702], [1.365, 6.654, 7.566], [8.922, 6.267, 7.996], [8.006, 7.808, 9.93], [2.469, 8.01, 9.81], [2.509, 8.99, 5.943], [6.92, 9.878, 11.342], [2.26, 10.498, 5.418], [3.18, 0.958, 10.496], [4.19, 7.248, 8.214], [8.236, 1.189, 9.12], [9.948, 6.637, 5.65], [6.011, 10.142, 7.584], [7.526, 5.428, 5.956], [4.011, 7.423, 9.79], [5.747, 3.474, 6.358], [3.426, 10.323, 12.98], [4.978, 2.168, 6.897], [7.185, 7.708, 12.458], [9.504, 5.95, 12.915], [4.911, 2.234, 8.54], [9.001, 5.64, 6.504], [5.377, 8.061, 10.389], [5.216, 6.1, 6.318], [1.629, 1.094, 7.841], [0.27, 2.248, 11.739], [0.963, 3.523, 8.005], [2.981, 8.903, 13.598], [9.351, 7.138, 9.303], [5.794, 2.272, 11.745], [3.144, 1.174, 12.126], [6.875, 8.338, 10.978], [3.848, 6.074, 10.719], [1.311, 0.094, 15.897], [1.622, 1.644, 12.544], [6.573, 4.87, 8.41], [2.074, 9.091, 7.496], [7.099, 1.685, 12.533], [5.66, 1.172, 10.594], [8.554, 9.699, 13.096], [4.352, 2.199, 12.548], [8.066, 0.42, 11.977], [6.244, 4.941, 6.804], [4.938, 7.596, 6.846], [1.471, 7.997, 8.491], [6.199, 8.6, 7.118], [1.042, 6.544, 5.966], [1.518, 5.007, 5.683], [0.704, 3.779, 6.402], [10.444, 8.711, 19.328], [3.312, 2.344, 17.46], [6.796, 6.143, 21.628], [10.296, 3.62, 21.438], [6.686, 3.375, 19.33], [8.546, 5.028, 21.92], [8.542, 8.907, 23.373], [8.559, 9.481, 19.663], [6.796, 3.618, 21.436], [8.598, 4.898, 19.754], [3.296, 6.142, 21.629], [1.709, 8.326, 16.711], [5.045, 5.028, 21.92], [1.544, -0.22, 21.905], [8.549, 6.468, 23.44], [8.519, 2.449, 19.059], [10.295, 0.899, 21.62], [3.514, 8.729, 15.14], [9.922, 7.216, 18.044], [8.567, 4.126, 16.41], [4.964, 2.241, 19.583], [5.043, 8.908, 23.377], [5.046, 6.467, 23.443], [1.632, 2.236, 19.504], [6.793, 8.871, 21.424], [5.044, 3.654, 23.389], [10.296, 6.145, 21.618], [5.044, 1.212, 23.434], [10.296, 8.874, 21.422], [6.796, 7.617, 23.01], [5.098, 6.065, 17.896], [5.054, 10.111, 19.777], [3.296, 8.868, 21.423], [8.545, 5.604, 17.834], [10.407, 3.367, 19.322], [10.502, 2.138, 17.569], [6.458, 9.981, 17.663], [1.545, 5.028, 21.918], [10.296, 7.616, 23.005], [1.546, 3.654, 23.39], [1.545, 1.211, 23.436], [4.895, 5.437, 16.088], [3.296, 7.617, 23.01], [3.295, 0.895, 21.618], [1.722, 7.549, 19.355], [5.022, 0.924, 18.082], [10.296, 2.361, 23.018], [6.795, 2.36, 23.016], [6.521, 2.191, 17.504], [1.575, 0.893, 17.914], [8.544, 3.654, 23.392], [9.644, 1.366, 12.546], [3.294, 3.618, 21.434], [7.23, 7.35, 17.886], [5.005, 7.552, 19.481], [5.044, -0.221, 21.904], [1.541, 6.467, 23.44], [6.795, 0.895, 21.622], [8.529, 2.259, 16.905], [3.251, 3.534, 19.341], [8.545, 1.212, 23.438], [3.364, 8.748, 19.263], [1.514, 10.09, 19.71], [4.97, 4.777, 19.771], [1.539, 4.777, 19.828], [1.544, 8.906, 23.376], [1.368, 6.162, 17.865], [8.545, -0.218, 21.904], [10.474, 4.762, 17.899], [3.898, 4.945, 13.192], [6.653, 8.766, 19.269], [3.295, 2.361, 23.014], [10.373, 3.806, 11.75], [3.346, -0.245, 17.86], [10.522, 9.802, 17.633], [2.508, 4.668, 13.344], [3.25, 4.197, 15.877], [10.454, 0.081, 14.153], [10.23, 8.732, 15.48], [1.608, 5.839, 15.888], [8.792, 0.694, 15.682], [8.254, 9.165, 16.477], [3.811, 7.727, 17.326], [0.409, 6.815, 14.234], [3.047, 8.293, 16.336], [1.383, 8.724, 13.482], [3.17, 5.067, 17.964], [1.991, 3.76, 14.108], [7.651, 8.214, 14.724], [7.753, 8.498, 13.428], [6.691, 4.83, 18.013], [0.71, 9.343, 16.369]]}, "notes_on_the_results": {"known_limit": "Where our DFT code holds a lanthanide's 4f shell in the core, it uses pslibrary's PAW files with an added f projector. That projector was set by agreement with VASP, so a repeat in VASP isn't wholly independent. "}, "run_times": ["melt and quench of 2 cells with the learned potential PET-MAD, 64 runs (164 atoms): 2,063 to 5,415 s each on 4 vCPUs (AMD EPYC, Intel Xeon).", "r²SCAN relaxation in our DFT code, 128 runs (164 atoms): 121 to 945 s each on 16 vCPUs (AMD EPYC, Intel Xeon).", "HSE06 single point in our DFT code, 4 runs (164 atoms): 488 to 1,310 s each on 16 vCPUs (AMD EPYC, Intel Xeon)."]}